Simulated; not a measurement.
{"formula": "TlPt2Se3", "space_group": "P-3m1", "property": "doping limits", "method": {"name": "r²SCAN supercells of the charged native defects, at one k-point, corrected for their size, and set against HSE06's band edges", "program": "VASP 6.6.1, with our DFT code for the band edges and the permittivity, and pydefect 0.10.1 for the correction", "known_error": "Where two crystals' limits differed by 0.75 eV or more, the one with the lower value had reached the higher measured carrier density in 26 of 26 p-type pairs, mostly against three oxides, and 36 of 47 n-type ones, and in wide gaps the limits can be too hopeful by 0.7 eV or more."}, "notes": ["The limits are from vacancies of Tl, Pt and Se; interstitial Tl, Pt and Se; the antisites Tl on Pt, Tl on Se, Pt on Tl, Pt on Se, Se on Tl and Se on Pt. Net charges are in brackets, with any spin. The elements' usual charges are no guide here, so each is taken with its electrons paired at growing charges of both signs, up to one that is too great for it, and beyond 4 only as far as its ions' full charges lead. Unpaired electrons are tried where one of those states has a level for them. A listed state needn't be the defect's stable one anywhere in the gap, and at a high charge may include carriers that the host traps beside it. A defect that rebuilds its bonds in a way that wasn't calculated may cost less, which would make a limit too hopeful. The supercell has 48 atoms, and its images lie 9.6 Å apart. There, at one mean-value k-point, away from Γ, VASP relaxed 154 defect structures with PBEsol, and then, with r²SCAN, each defect's best at each charge that it held. A relaxation stops, often at its first step in the second functional, once it is predicted to gain under 4 meV more in the first or 8 meV in the second, and that gain is counted. One that runs out of steps may have up to 50 meV left. The size correction (after Kumagai and Oba) uses a static permittivity of 18 to 20 by axis.", "A limit is the Fermi level at which the first of these native defects costs nothing, and says nothing of whether a dopant dissolves or is shallow."], "caution": "The crystal's structure or ground state is in some doubt; see the notes after the results.", "values": {"host_band_gap_eV": 0.99, "p_type_limit_above_valence_band_eV": -0.67, "n_type_limit_below_conduction_band_eV": -0.19, "growth_for_these_limits": "the best for each doping"}, "structure": {"cell": {"a": 7.465, "c": 6.019}, "sites": [["Tl", "2d", "1/3", "2/3", 0.3448], ["Pt", "1a", 0, 0, 0], ["Pt", "3e", 0.5, 0, 0], ["Se", "6i", 0.1695, 0.8305, 0.7916]], "relaxed_in": "r²SCAN", "starting_structure": "a calculated one from the Materials Project"}, "ground_state": {"method": "r²SCAN", "program": "our DFT code", "energy_above_hull_meV_per_atom": 0, "magnetic_order": "none"}, "notes_on_the_results": {"notes": ["Aligned by the mean electrostatic potential, HSE06's valence-band top lies 0.12 eV below r²SCAN's, and its conduction-band bottom 0.18 eV above r²SCAN's, whose gap is 0.69 eV with the supercell's settings. These values leave out spin–orbit coupling, which narrows the ground state's gap by 0.03 eV. The chemical potentials are bounded by the crystal's competing phases, calculated in our DFT code with r²SCAN at 0 K. Any lower form of its own formula is ignored.", "p-type limit: −0.67 eV, counted from the valence-band top into the gap, and so inside the band. Only with the Fermi level there would interstitial Tl (3+), interstitial Pt (4+) and Se on Tl (3+) cost nothing. This is in the growth that favours p-type doping most, with chemical potentials, counted from the elements at 0 K, of −0.87 eV for Tl, −0.14 eV for Pt and −0.66 eV for Se.", "In that growth, with the Fermi level at the valence-band top, the formation energies, in the order in which the donors would pin it, are 2.00 eV for interstitial Tl (3+), 2.67 eV for interstitial Pt (4+), 2.00 eV for Se on Tl (3+), 2.02 eV for Tl on Se (3+), 2.16 eV for interstitial Pt (3+, spin 1/2), 1.58 eV for interstitial Pt (2+), 3.75 eV for interstitial Se (4+), 1.93 eV for Se on Pt (2+), 2.98 eV for Pt on Tl (3+), 4.06 eV for the Pt vacancy (4+), 2.06 eV for Se on Tl (2+, spin 1/2), 2.09 eV for the Pt vacancy (2+), 2.12 eV for Tl on Se (2+, spin 1/2), 3.34 eV for interstitial Se (3+, spin 1/2), 2.38 eV for Pt on Tl (2+, spin 1/2), 1.19 eV for interstitial Tl (+), 3.69 eV for the Pt vacancy (3+, spin 1/2), 2.54 eV for interstitial Se (2+), 1.52 eV for interstitial Pt (+, spin 1/2), 1.52 eV for Se on Tl (+, spin 1), 1.98 eV for Se on Pt (+, spin 1/2), 2.03 eV for Tl on Se (+), 2.09 eV for Tl on Pt (+), 2.13 eV for interstitial Se (+, spin 1/2), 2.13 eV for the Se vacancy (+, spin 1/2), 2.20 eV for Pt on Tl (+) and 2.36 eV for the Pt vacancy (+, spin 1/2). Where a defect costs more at a greater charge, by these energies it never takes that charge with the Fermi level in the gap. Interstitial Tl (3+) has 6 Se at 2.95 to 3.01 Å and 2 Pt at 3.33 Å.", "n-type limit: −0.19 eV, counted from the conduction-band bottom into the gap, and so inside the band. Only with the Fermi level there would the Tl vacancy (−) cost nothing. By HSE06's edges that is too near the edge to tell whether n-type doping is hindered. This is in the growth that favours n-type doping most, with chemical potentials, counted from the elements at 0 K, of −0.24 eV for Tl, −0.14 eV for Pt and −0.87 eV for Se, in equilibrium with solid Tl₂Se (structure by analogy) and solid PtTl from OQMD. The limit depends on how stable solid Tl₂Se and solid PtTl really are, for which only a predicted structure was used.", "In that growth, with the Fermi level at the conduction-band bottom, the formation energies, in the order in which the acceptors would pin it, are 0.19 eV for the Tl vacancy (−), 0.46 eV for the Pt vacancy (2−), 0.87 eV for Tl on Se (3−), 0.29 eV for Tl on Pt (−), 0.78 eV for Tl on Se (2−, spin 1/2), 1.99 eV for the Pt vacancy (4−), 1.51 eV for Se on Tl (3−), 2.03 eV for Pt on Tl (4−, spin 1/2), 1.59 eV for Pt on Tl (3−), 2.33 eV for Pt on Se (4−), 1.85 eV for Pt on Se (3−, spin 1/2), 2.03 eV for the Pt vacancy (3−, spin 1/2), 1.41 eV for the Se vacancy (2−), 1.48 eV for Pt on Se (2−), 0.87 eV for Tl on Se (−), 1.84 eV for Pt on Tl (2−, spin 1/2), 1.85 eV for Se on Tl (2−, spin 1/2), 1.29 eV for Pt on Se (−, spin 1/2), 1.38 eV for the Pt vacancy (−, spin 1/2), 1.50 eV for the Se vacancy (−, spin 1/2), 3.04 eV for interstitial Se (2−), 2.06 eV for Se on Tl (−, spin 1) and 2.23 eV for Pt on Tl (−, spin 1). Where a defect costs more at a greater charge, by these energies it never takes that charge with the Fermi level in the gap. Around the Tl vacancy (−), its 3 nearest Pt (at first 2.99 Å away) move about 0.05 Å outwards, and its 3 nearest Se (at first 3.42 Å away) move by under 0.05 Å on average.", "The Tl vacancy (+), the Se vacancy (2+), interstitial Tl (2+), Tl on Pt (3+), Tl on Pt (2+), Tl on Se (5+), Tl on Se (4+), Pt on Se (2+), Pt on Se (+), Se on Pt (4+) and Se on Pt (3+) are left out, since each doesn't hold that charge here, and takes electrons from the valence band or from distant atoms. The Tl vacancy (3−), the Tl vacancy (2−), the Se vacancy (4−), the Se vacancy (3−), interstitial Tl (−), interstitial Pt (2−), interstitial Pt (−), interstitial Se (4−), interstitial Se (−), interstitial Se (3−), Tl on Pt (3−), Tl on Pt (2−), Se on Tl (5−), Se on Tl (4−), Se on Pt (2−) and Se on Pt (−) are left out, since each doesn't hold that charge here, and gives electrons to the conduction band or to distant atoms. Whether a defect holds a charge was tested only in PBEsol or r²SCAN, so a state that is left out might be held with the Fermi level between r²SCAN's band edge and HSE06's. Both limits lie beyond r²SCAN's own band edges, so such a state could pin the Fermi level sooner. A hole or an electron in a wide orbital that is made of a band's own states is taken to move with that band's edge from r²SCAN to HSE06. The formation energies above include that change, which is 0.48 eV for the Pt vacancy (4+), 0.12 eV for the Pt vacancy (+, spin 1/2), 0.48 eV for the Pt vacancy (3+, spin 1/2), 0.12 eV for the Se vacancy (+, spin 1/2), 0.24 eV for interstitial Tl (3+), 0.48 eV for interstitial Pt (4+), 0.36 eV for interstitial Pt (3+, spin 1/2), 0.24 eV for interstitial Se (2+), 0.48 eV for interstitial Se (4+), 0.12 eV for interstitial Se (+, spin 1/2), 0.36 eV for interstitial Se (3+, spin 1/2), 0.24 eV for Tl on Pt (+), 0.12 eV for Tl on Se (2+, spin 1/2), 0.24 eV for Pt on Tl (+), 0.48 eV for Pt on Tl (3+), 0.24 eV for Pt on Tl (2+, spin 1/2), 0.24 eV for Se on Tl (3+), 0.48 eV for Se on Tl (2+, spin 1/2), 0.12 eV for the Pt vacancy (−, spin 1/2), 0.18 eV for the Pt vacancy (3−, spin 1/2), 0.36 eV for interstitial Se (2−), 0.18 eV for Pt on Tl (4−, spin 1/2), 0.36 eV for Pt on Se (2−), 0.73 eV for Pt on Se (4−), 0.18 eV for Pt on Se (−, spin 1/2) and 0.55 eV for Pt on Se (3−, spin 1/2).", "The remaining notes are on the crystal's structure and ground state.", "Without spin–orbit coupling, a narrow gap in r²SCAN of a compound of Sb, Te, Hg or Tl can be too wide as well as too narrow."]}, "run_times": {"this_property": ["Our DFT code, r²SCAN single point, 2 runs (12 atoms): 5 s (36 k-points) and 16 s (150 k-points) on 4 vCPUs.", "Our DFT code, HSE06 single point with band energies (12 atoms, 80 k-points, bands at 7 k-points): 3.2 min on 16 vCPUs (AMD EPYC).", "Our DFT code, HSE06 single point (12 atoms, 80 k-points): 78 s on 16 vCPUs (AMD EPYC).", "Our DFT code, r²SCAN single point with band energies (12 atoms, 80 k-points, bands at 4 k-points): 11 s on 4 vCPUs (AMD EPYC).", "Our DFT code, r²SCAN DFPT Γ-point phonons, permittivity and Born charges with their ground state (12 atoms, 5×5×5 k-mesh, 175-point k-mesh for the density and further k-points of its own for the field's response): 99 s on 16 vCPUs (AMD EPYC).", "pydefect, finite-size charge corrections, 211 runs: 2 to 4 s each on 4 vCPUs, summing to 8.8 min.", "Its runs, timed or not, include those on the perfect crystal, and any on an element, but not those behind its hull of competing phases."]}}